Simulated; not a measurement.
{"title": "Infrared bands before and after a step. SiH₃Cl(g) → SiH₂Cl* + H*, at the two atoms of one dimer (bare Si and bare Si) on Si(001)-2×1", "sort": "dissociative adsorption", "process": "epitaxy on Si from the vapour, or its doping, pretreatment or contamination", "equation": "SiH₃Cl(g) → SiH₂Cl* + H*", "surface": "Si(001)-2×1: rows of dimers, eight to a cell. It is clean. The site is the two atoms of one dimer (Si and Si), which are bare. In the equation, * marks a group on the surface.", "molecules": ["chlorosilane"], "series": [{"series": "dissociative adsorption, as the reaction changes (crystal: Si; face: (001)-2×1; cover of the other sites: none; at the two atoms of one dimer (bare Si and bare Si))", "what_changes": "the reaction", "here": "SiH₃Cl(g) → SiH₂Cl* + H*"}, {"series": "dissociative adsorption, as the crystal changes (reaction: SiH₃Cl(g) → SiH₂Cl* + H*; face: (001)-2×1; cover of the other sites: none; site: the two atoms of one dimer)", "what_changes": "the crystal", "here": "Si, at the two atoms of one dimer (bare Si and bare Si)"}, {"series": "dissociative adsorption, as the face changes (reaction: SiH₃Cl(g) → SiH₂Cl* + H*; crystal: Si; cover of the other sites: none)", "what_changes": "the face", "here": "(001)-2×1, at the two atoms of one dimer (bare Si and bare Si)"}, {"series": "dissociative adsorption, as the cover of the other sites changes (reaction: SiH₃Cl(g) → SiH₂Cl* + H*; crystal: Si; face: (001)-2×1; at the two atoms of one dimer (bare Si and bare Si))", "what_changes": "the cover of the other sites", "here": "none"}, {"series": "dissociative adsorption, as the site changes (reaction: SiH₃Cl(g) → SiH₂Cl* + H*; crystal: Si; face: (001)-2×1; cover of the other sites: none)", "what_changes": "the site", "here": "at the two atoms of one dimer (bare Si and bare Si)"}, {"series": "dissociative adsorption, as the site's atoms change (reaction: SiH₃Cl(g) → SiH₂Cl* + H*; crystal: Si; face: (001)-2×1; cover of the other sites: none; site: the two atoms of one dimer)", "what_changes": "the site's atoms", "here": "at the two atoms of one dimer (bare Si and bare Si)"}], "method": {"structures": "The slab has 7 atomic layers, and was built at the bulk's r²SCAN+rVV10 lattice constants. Its lowest two layers are held, as is the underside's ending of H. The top's reconstruction and cover were chosen, and weren't tested against others. A learned potential (or in a few steps a rule) proposed the step's product, and r²SCAN+rVV10 in our DFT code relaxed it and the surface before the step. Lower forms may exist. The periodic cell is 15.37 by 15.37 Å at 90°, with about 10 Å of vacuum along z. For this record each method relaxed all but the 64 held atoms again, in that same cell, by our quasi-Newton optimiser on VASP's forces, to 0.015 eV/Å unless a doubt says otherwise.", "dft": "Plane-wave PAW DFT in VASP 6.6.1, with a cutoff of 520 eV, the single k-point (0.25, 0.25), Gaussian smearing of 0.02 eV, a dipole correction, and no spin unless a note says so. A value is r²SCAN+rVV10's unless it names another method.", "vibrations": "Each method's force constants are from central differences of its forces, at ±0.03 Å, or ±0.015 Å for an H on C, N, O, F or another H. Only the atoms whose positions are listed move: the added and the reacting groups, some other groups whose bond to H the step stretches, shortens or turns, and some of the atoms that hold them. The others are held in place, and atoms that a translation of the slab relates share their constants.", "bands": "A band gathers nearby modes with one assignment, and gives their summed intensity and their mean wavenumber, weighted by the intensities of r²SCAN+rVV10's modes. Another method's modes, and those with every moving H replaced by D, are matched by overlap, and left out where that is poor. Modes under 300 cm⁻¹ aren't given, nor the slab's own, nor most that are dark because like groups move out of phase. A band's coupling is the kinetic energy that the held neighbours would have as free masses, as a share of its own. It's stated from 4%, where the band is less sure, and the band is left out from 8%, or from 30% for a ligand's own motion. Some that are given still lie among the slab's own phonons, and would mix with them.", "assignments": "Our code makes the assignments, by each bond's share of the potential energy and the bends' kinetic energies. Shares are rough for bends, and for bonds in a ring or a bridge, so a name with a share under half is unsure too. “On” lists a group's bonded neighbours, and a dash says nothing of a bond's order. A force constant is the Cartesian one between the bond's two atoms, along the bond, and not a valence one.", "intensities": "An intensity is the usual double-harmonic one, per mole of cells, for only the named directions of the field. The normal one is from the slope of the whole cell's dipole, so it includes the slab's screening, and is that for a field in the vacuum. That slope is found from the forces in fields of ±0.1 V/Å. The in-plane one sums both directions, from PBEsol's Born charges by perturbation theory, with no dipole correction. These are rough on so few k-points, and what their sum misses zero by is taken off the slab's own heavy atoms. ", "anharmonicity": "“With anharmonicity” is an estimate for stretches of H, which takes each bond as a Morse oscillator whose exponent is from DFT's forces at ±0.06 Å, with one exponent for all of a carbon's H. It's rough for hydrogen-bonded groups."}, "known_errors": ["Against 31 measured bands of groups on semiconductors, r²SCAN+rVV10's wavenumbers (with anharmonicity for stretches of H, and otherwise harmonic) are a median 0.6% off, or 12 cm⁻¹, with 12 too high. 30 are within 6%, and the worst is 7% off. Of 23 differences of 20 cm⁻¹ or more between like bands, 23 have the right sign, and their median error is 30%. That passed our marks, which were a median of 2.5%, nine in ten within 6%, four signs in five, and differences to 50%.", "Intensities weren't checked on surfaces. In 21 measured bands of 8 small gases, r²SCAN+rVV10's are a median 18% off, and lie between 0.7 and 1.6 times the measured ones, which are themselves unsure by 10 to 20%.", "On 10 structures, letting one more shell of atoms move moved the bands above 1200 cm⁻¹ by a median of under 0.1% (at most 0.9%), and moved or split the lower ones by a median 0.7% (at most 7.4%). The former's intensities of over 10 km/mol changed by a median of under 1% (at most 87%).", "On 10 structures, a cutoff of 800 eV with finer grids (or on a metal a finer k-mesh and semicore shells) moved the bands above 1200 cm⁻¹ by a median 0.4% (at most 0.9%), and moved or split the lower ones by a median 0.2% (at most 2.1%). The former's intensities of over 10 km/mol changed by a median 3% (at most 25%).", "Wavenumbers are unscaled, and are for this one structure at rest, with its periodic images moving in phase. Overtones, Fermi resonances, line widths, temperature, other conformers and sites, and coupling to groups that are held are all left out."], "after_the_step": {"moving_atoms": "Si₃H₃Cl", "modes_given": "11 of 21", "bands": [{"assignment": "Si–H stretch of SiH₂ on Cl and Si", "at": "Si145", "modes": 2, "harmonic_per_cm": {"r²SCAN+rVV10": 2199, "rev-vdW-DF2": 2122, "PBEsol": 2137}, "range_per_cm": [2191, 2224], "by_field_per_cm": {"normal": 2222, "in_plane": 2196}, "with_anharmonicity_per_cm": 2120, "harmonic_with_D_per_cm": 1579, "normal_intensity_km_per_mol": {"r²SCAN+rVV10": 23, "rev-vdW-DF2": 24, "PBEsol": 21}, "in_plane_intensity_km_per_mol": {"PBEsol": 180}, "bond_Å": {"r²SCAN+rVV10": 1.483, "rev-vdW-DF2": 1.496, "PBEsol": 1.498}, "force_constant_eV_per_Å2": 16.8}, {"assignment": "Si–H stretch of SiH on three Si", "at": "Si12", "modes": 1, "harmonic_per_cm": {"r²SCAN+rVV10": 2158, "rev-vdW-DF2": 2078, "PBEsol": 2092}, "with_anharmonicity_per_cm": 2078, "harmonic_with_D_per_cm": 1553, "normal_intensity_km_per_mol": {"r²SCAN+rVV10": 9.3, "rev-vdW-DF2": 9.7, "PBEsol": 7.6}, "in_plane_intensity_km_per_mol": {"PBEsol": 8.6}, "bond_Å": {"r²SCAN+rVV10": 1.492, "rev-vdW-DF2": 1.506, "PBEsol": 1.507}, "force_constant_eV_per_Å2": 16.1}, {"assignment": "scissor of SiH₂ on Cl and Si", "at": "Si145", "modes": 1, "harmonic_per_cm": {"r²SCAN+rVV10": 929, "rev-vdW-DF2": 895, "PBEsol": 878}, "harmonic_with_D_per_cm": 672, "normal_intensity_km_per_mol": {"r²SCAN+rVV10": 21, "rev-vdW-DF2": 22, "PBEsol": 23}, "in_plane_intensity_km_per_mol": {"PBEsol": 120}}, {"assignment": "wag of SiH₂ on Cl and Si", "at": "Si145", "modes": 1, "harmonic_per_cm": {"r²SCAN+rVV10": 788, "rev-vdW-DF2": 756, "PBEsol": 741}, "harmonic_with_D_per_cm": 596, "normal_intensity_km_per_mol": {"r²SCAN+rVV10": 57, "rev-vdW-DF2": 47, "PBEsol": 46}, "in_plane_intensity_km_per_mol": {"PBEsol": 130}}, {"assignment": "twist of SiH₂ on Cl and Si", "at": "Si145", "modes": 1, "harmonic_per_cm": {"r²SCAN+rVV10": 681, "rev-vdW-DF2": 649, "PBEsol": 642}, "harmonic_with_D_per_cm": 491, "normal_intensity_km_per_mol": {"r²SCAN+rVV10": 0.8, "rev-vdW-DF2": 0.7, "PBEsol": 0.6}, "in_plane_intensity_km_per_mol": {"PBEsol": 12}}, {"assignment": "bend of SiH on three Si", "at": "Si12", "modes": 2, "harmonic_per_cm": {"r²SCAN+rVV10": 616, "rev-vdW-DF2": 592, "PBEsol": 579}, "range_per_cm": [612, 617], "harmonic_with_D_per_cm": 462, "normal_intensity_km_per_mol": {"r²SCAN+rVV10": 0.4, "rev-vdW-DF2": 0.3, "PBEsol": 0.2}, "in_plane_intensity_km_per_mol": {"PBEsol": 520}}, {"assignment": "Si–Cl stretch of Cl on Si", "at": "Cl146", "modes": 1, "harmonic_per_cm": {"r²SCAN+rVV10": 526, "rev-vdW-DF2": 498, "PBEsol": 512}, "harmonic_with_D_per_cm": 513, "normal_intensity_km_per_mol": {"r²SCAN+rVV10": 5.9, "rev-vdW-DF2": 4.1, "PBEsol": 4.1}, "in_plane_intensity_km_per_mol": {"PBEsol": 68}, "bond_Å": {"r²SCAN+rVV10": 2.071, "rev-vdW-DF2": 2.094, "PBEsol": 2.079}, "force_constant_eV_per_Å2": 13.6}, {"assignment": "rock of SiH₂ on Cl and Si", "at": "Si145", "share_percent": 65, "mixed_with": "motion of the slab's own bonds (22%)", "modes": 1, "harmonic_per_cm": {"r²SCAN+rVV10": 492, "rev-vdW-DF2": 473, "PBEsol": 467}, "harmonic_with_D_per_cm": 416, "normal_intensity_km_per_mol": {"r²SCAN+rVV10": 2.2, "rev-vdW-DF2": 2.4, "PBEsol": 1.6}, "in_plane_intensity_km_per_mol": {"PBEsol": 10}}, {"assignment": "Si–Si stretch of SiH₂ on Cl and Si", "at": "Si145", "share_percent": 60, "mixed_with": "motion of the slab's own bonds (22%)", "modes": 1, "harmonic_per_cm": {"r²SCAN+rVV10": 459, "rev-vdW-DF2": 442, "PBEsol": 446}, "normal_intensity_km_per_mol": {"r²SCAN+rVV10": 0.3, "rev-vdW-DF2": 0.3, "PBEsol": 0.1}, "in_plane_intensity_km_per_mol": {"PBEsol": 2.5}, "bond_Å": {"r²SCAN+rVV10": 2.333, "rev-vdW-DF2": 2.343, "PBEsol": 2.337}, "force_constant_eV_per_Å2": 9.3}], "agreement": "rev-vdW-DF2's wavenumbers lie a mean 4.0% below r²SCAN+rVV10's, and it agrees on the order of 13 of 13 pairs of bands 20 to 200 cm⁻¹ apart. PBEsol's wavenumbers lie a mean 4.4% below r²SCAN+rVV10's, and it agrees on the order of 13 of 13 pairs of bands 20 to 200 cm⁻¹ apart.", "positions_Å": "Si11 8.46 7.71 13.71; Si12 10.87 7.70 13.72; Si145 7.36 7.97 15.75; Cl146 7.58 9.94 16.33; H147 11.35 7.70 15.14; H148 7.87 7.12 16.85; H149 5.90 7.72 15.58"}, "difference_spectrum": {"about": "r²SCAN+rVV10's harmonic spectrum of the moving groups alone, after the step less before, for a field along the normal, with Gaussian lines 20 cm⁻¹ wide at half height. These are its largest peaks above 990 cm⁻¹ that come from the bands given, each as the km/mol of one line of the same height. A band that only shifts makes a loss beside a gain, though one of the two can be too low or too weak to be listed. Gases aren't included. Nor are any groups that were held, whose intensities can change by as much or more, as an adsorbate screens or turns them.", "peaks": [{"per_cm": 2224, "gain": 22, "mostly": "Si–H stretch of SiH₂ on Cl and Si"}, {"per_cm": 2191, "gain": 1.3, "mostly": "Si–H stretch of SiH₂ on Cl and Si"}, {"per_cm": 2158, "gain": 9.3, "mostly": "Si–H stretch of SiH on three Si"}]}, "notes": ["No bands were calculated before the step, where the reacting site has only bare atoms."], "run_times": ["r²SCAN+rVV10 relaxation in VASP, after a rough warm-up in PBEsol (149 atoms): 749 s on 32 vCPUs (AMD EPYC).", "r²SCAN+rVV10 force constants and dipole derivatives by finite differences in VASP, after a rough warm-up in PBEsol, 2 runs (149 atoms): 10,936 to 11,476 s each on 32 vCPUs (AMD EPYC).", "r²SCAN+rVV10 forces in two fields along the normal in VASP, after a rough warm-up in PBEsol (149 atoms): 1,107 s on 32 vCPUs (AMD EPYC).", "rev-vdW-DF2 relaxation in VASP, after a rough warm-up in PBEsol (149 atoms): 1,831 s on 16 vCPUs (Intel Xeon).", "rev-vdW-DF2 force constants and dipole derivatives by finite differences in VASP, after a rough warm-up in PBEsol (149 atoms): 16,320 s on 16 vCPUs (AMD EPYC).", "rev-vdW-DF2 forces in two fields along the normal in VASP, after a rough warm-up in PBEsol (149 atoms): 1,335 s on 16 vCPUs (AMD EPYC).", "PBEsol relaxation in VASP, after a rough warm-up in PBEsol (149 atoms): 1,320 s on 16 vCPUs (AMD EPYC).", "PBEsol force constants and dipole derivatives by finite differences in VASP, after a rough warm-up in PBEsol (149 atoms): 10,938 s on 16 vCPUs (AMD EPYC).", "PBEsol Born charges by perturbation theory in VASP, after a rough warm-up in PBEsol (149 atoms): 2,188 s on 16 vCPUs (AMD EPYC).", "PBEsol forces in two fields along the normal in VASP, after a rough warm-up in PBEsol (149 atoms): 669 s on 16 vCPUs (Intel Xeon)."]}